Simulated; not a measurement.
{"formula": "Na2CS3", "space_group": "C2/c", "property": "infrared spectrum", "method": {"name": "r²SCAN, from the harmonic vibrations at Γ and the Born charges", "program": "dft", "known_error": "In our tests of r²SCAN on 200 measured infrared and Raman lines of 41 crystals, half of the frequencies were within 1.6% and nine in ten within 7%, soft ones worst, but no intensity was compared with a measurement."}, "notes": ["By symmetry, the optical modes are 8Ag + 10Bg, seen in Raman spectra alone; and 7Au + 8Bu, seen in infrared spectra alone.", "Only a few kinds of bond are examined in naming a mode's motion, so it may also stretch others.", "The lines are at their harmonic, transverse frequencies. Stability away from Γ wasn't calculated. Intensities are areas, averaged over directions and for a mole of the formula as it's written. A relative one has the largest as 100, and is null where symmetry forbids the line. Brackets give the direction of the field that is absorbed. Only the main shares of the kinetic energy are given.", "The remaining notes are on the crystal's structure and ground state.", "The gap in r²SCAN is typically 20 to 30% too narrow, by our tests."], "caution": "Some of these results are doubtful; see the notes after them.", "values": {"infrared_active_lines": 15, "strongest_line_cm-1": 897, "its_intensity_km_per_mol": 730, "total_intensity_km_per_mol": 1864, "highest_polar_longitudinal_frequency_cm-1": 936, "lines": [{"frequency_cm-1": 43, "symmetry": "Bg", "relative_intensity": null, "raman_active": true, "kinetic_energy": "S 65%, Na 35%", "motion": "turns CS₃ groups"}, {"frequency_cm-1": 59, "symmetry": "Bu (⊥ b)", "relative_intensity": 6, "raman_active": false, "kinetic_energy": "S 78%, Na 21%", "motion": "turns CS₃ groups"}, {"frequency_cm-1": 75, "symmetry": "Ag", "relative_intensity": null, "raman_active": true, "kinetic_energy": "S 76%, Na 16%", "motion": "shifts CS₃ groups"}, {"frequency_cm-1": 81, "symmetry": "Au (∥ b)", "relative_intensity": 1, "raman_active": false, "kinetic_energy": "Na 67%, S 32%"}, {"frequency_cm-1": 83, "symmetry": "Bg", "relative_intensity": null, "raman_active": true, "kinetic_energy": "S 71%, Na 21%", "motion": "shifts CS₃ groups"}, {"frequency_cm-1": 93, "symmetry": "Bg", "relative_intensity": null, "raman_active": true, "kinetic_energy": "S 61%, Na 38%"}, {"frequency_cm-1": 103, "symmetry": "Ag", "relative_intensity": null, "raman_active": true, "kinetic_energy": "Na 54%, S 44%"}, {"frequency_cm-1": 105, "symmetry": "Bu (⊥ b)", "relative_intensity": 6, "raman_active": false, "kinetic_energy": "Na 79%, S 19%"}, {"frequency_cm-1": 124, "symmetry": "Bg", "relative_intensity": null, "raman_active": true, "kinetic_energy": "S 90%", "motion": "shifts CS₃ groups"}, {"frequency_cm-1": 126, "symmetry": "Bu (⊥ b)", "relative_intensity": 1, "raman_active": false, "kinetic_energy": "S 94%", "motion": "turns CS₃ groups"}, {"frequency_cm-1": 133, "symmetry": "Ag", "relative_intensity": null, "raman_active": true, "kinetic_energy": "Na 91%"}, {"frequency_cm-1": 140, "symmetry": "Au (∥ b)", "relative_intensity": 0, "raman_active": false, "kinetic_energy": "S 70%, Na 30%", "motion": "turns CS₃ groups"}, {"frequency_cm-1": 154, "symmetry": "Bg", "relative_intensity": null, "raman_active": true, "kinetic_energy": "Na 68%, S 31%"}, {"frequency_cm-1": 159, "symmetry": "Bg", "relative_intensity": null, "raman_active": true, "kinetic_energy": "Na 77%, S 22%"}, {"frequency_cm-1": 163, "symmetry": "Ag", "relative_intensity": null, "raman_active": true, "kinetic_energy": "Na 60%, S 40%"}, {"frequency_cm-1": 165, "symmetry": "Au (∥ b)", "relative_intensity": 18, "raman_active": false, "kinetic_energy": "Na 73%, S 24%"}, {"frequency_cm-1": 171, "symmetry": "Bu (⊥ b)", "relative_intensity": 15, "raman_active": false, "kinetic_energy": "Na 60%, S 37%"}, {"frequency_cm-1": 171, "symmetry": "Au (∥ b)", "relative_intensity": 2, "raman_active": false, "kinetic_energy": "Na 97%"}, {"frequency_cm-1": 173, "symmetry": "Ag", "relative_intensity": null, "raman_active": true, "kinetic_energy": "Na 76%, S 22%"}, {"frequency_cm-1": 176, "symmetry": "Bu (⊥ b)", "relative_intensity": 14, "raman_active": false, "kinetic_energy": "Na 75%, S 23%"}, {"frequency_cm-1": 193, "symmetry": "Bg", "relative_intensity": null, "raman_active": true, "kinetic_energy": "Na 60%, S 37%"}, {"frequency_cm-1": 309, "symmetry": "Bu (⊥ b)", "relative_intensity": 1, "raman_active": false, "kinetic_energy": "S 94%", "motion": "bends CS₃ groups"}, {"frequency_cm-1": 312, "symmetry": "Bg", "relative_intensity": null, "raman_active": true, "kinetic_energy": "S 95%", "motion": "bends CS₃ groups"}, {"frequency_cm-1": 339, "symmetry": "Au (∥ b)", "relative_intensity": 0, "raman_active": false, "kinetic_energy": "S 94%", "motion": "bends CS₃ groups"}, {"frequency_cm-1": 339, "symmetry": "Ag", "relative_intensity": null, "raman_active": true, "kinetic_energy": "S 94%", "motion": "bends CS₃ groups"}, {"frequency_cm-1": 511, "symmetry": "Au (∥ b)", "relative_intensity": 0, "raman_active": false, "kinetic_energy": "S 100%", "motion": "stretches C–S symmetrically"}, {"frequency_cm-1": 513, "symmetry": "Ag", "relative_intensity": null, "raman_active": true, "kinetic_energy": "S 100%", "motion": "stretches C–S symmetrically"}, {"frequency_cm-1": 516, "symmetry": "Bg", "relative_intensity": null, "raman_active": true, "kinetic_energy": "C 89%", "motion": "bends CS₃ groups"}, {"frequency_cm-1": 521, "symmetry": "Bu (⊥ b)", "relative_intensity": 1, "raman_active": false, "kinetic_energy": "C 88%", "motion": "bends CS₃ groups"}, {"frequency_cm-1": 895, "symmetry": "Ag", "relative_intensity": null, "raman_active": true, "kinetic_energy": "C 84%, S 16%", "motion": "stretches C–S antisymmetrically"}, {"frequency_cm-1": 897, "symmetry": "Au (∥ b)", "relative_intensity": 100, "raman_active": false, "kinetic_energy": "C 84%, S 16%", "motion": "stretches C–S antisymmetrically"}, {"frequency_cm-1": 901, "symmetry": "Bu (⊥ b)", "relative_intensity": 88, "raman_active": false, "kinetic_energy": "C 83%, S 17%", "motion": "stretches C–S antisymmetrically"}, {"frequency_cm-1": 914, "symmetry": "Bg", "relative_intensity": null, "raman_active": true, "kinetic_energy": "C 83%, S 17%", "motion": "stretches C–S antisymmetrically"}]}, "structure": {"cell": {"a": 10.006, "b": 6.329, "c": 8.511, "beta": 107.14}, "sites": [["Na", "8f", 0.1293, 0.2013, 0.108], ["C", "4e", 0, 0.5886, 0.25], ["S", "4e", 0, 0.8607, 0.25], ["S", "8f", 0.132, 0.4512, 0.3873]], "relaxed_in": "r²SCAN", "starting_structure": "a calculated one from the Materials Project"}, "ground_state": {"method": "r²SCAN", "program": "dft", "energy_above_hull_meV_per_atom": 98, "magnetic_order": "none"}, "notes_on_the_results": {"notes": ["The second strongest line, at 901 cm⁻¹, is 88% as strong as the strongest, so a small error could make them change places.", "The Born charges, as means over directions and each element's atoms, are 1.12 for Na, 1.44 for C and −1.23 for S. A line's dipole needn't follow from the mean Born charges, since their principal values run from −0.57 to 2.49 for C and from −2.45 to −0.54 for S."]}, "run_times": {"this_property": ["r²SCAN DFPT Γ-point phonons, permittivity and Born charges with their ground state (12 atoms, 72 k-points, further k-points of its own for the field's response): 37 s on 16 vCPUs (Intel Xeon)."]}}